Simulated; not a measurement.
{"series": "Wet etching of Ge(OH)₃–SGeH₃, with 3 further water molecules", "what_changes": "the etchant", "about": "These values are gathered from the members' own records, and the series may have further members that aren't given here. A pair of members is compared in the methods that have both. The methods disagree on it if two put it in opposite orders, each by more than any stated margin, and it's otherwise too close to tell if one is within that margin. Signs are counted likewise. A percentage is null where the mean size is within the margin. Agreement between methods doesn't show that they're right.", "quantities": [{"quantity": "the free-energy barrier at 25 °C, in kJ/mol, as the largest rise from the separate reactants, their complex or an intermediate", "methods_and_checks": ["Each cluster is a free molecule, whose name gives the bond that breaks after a dash, or as atoms 1 and 2 of its SMILES, and one step's rate isn't a film's etch rate. The functionals' values are def2-TZVPD single points by PySCF 2.15.1, in SMD water unless another continuum is named, on B3LYP-D4's structures, which a learned potential proposed, and with B3LYP-D4's vibrations. Any CCSD(T) is Psi4 1.11's DLPNO, with MP2's correction to the basis limit and ωB97M-V's solvation. The separate reactants are the cluster alone, and the etchant with its waters, each at 1 mol/L but for water, which is pure. Every method's barrier is along the path whose top is the lowest found by ωB97M-V, though it may start from a minimum beside that path, and every method's highest free energy is on that same path, which needn't be the lowest by the other methods. These calculations missed their check against measurements. ωB97M-V's barriers are 13 kJ/mol (17%) off on average for molecules in water, and order 49 of 53 clearly different pairs rightly, but its differences are about as far off as the measured ones are large. Against films' etch rates it's 27 kJ/mol (30%) off for Si, Ge and their compounds, and 44 (54%) too low for metals' oxides. It orders only 24 of 35 clear pairs of films rightly, and wrongly makes nitride faster than silica in dilute HF, and Ge slower than Si in H₂O₂.", {"for": ["OH⁻", "H₃O⁺ (hydrolysis)"], "about": "Water's own path also runs in such a bath, so a barrier above water's doesn't mean that this etchant slows the step."}, {"for": ["H₃O⁺ (hydrolysis)"], "about": "H₃O⁺ has to stay beside the bond, and one of its own few waters attacks, so its barrier is probably higher than in a bath. "}, {"for": ["HF with H₃O⁺", "HCl"], "about": "The etchant's parts start together, and the cost of bringing them together from a dilute bath is left out."}], "members": [{"member": "water", "note": "Associative.", "ωB97M-V": 90.3, "PBE0-D3(BJ)": 82.2, "r²SCAN-D4": 75.8, "LC-ωPBE-D3(BJ)": 93.7, "ωB97M-V in C-PCM": 93.1}, {"member": "OH⁻", "note": "Associative.", "ωB97M-V": 42.4, "PBE0-D3(BJ)": 48.8, "r²SCAN-D4": 43.7, "LC-ωPBE-D3(BJ)": 46.6, "ωB97M-V in C-PCM": 37.0}, {"member": "H₃O⁺ (hydrolysis)", "note": "Associative.", "PBE0-D3(BJ)": 100.0, "r²SCAN-D4": 88.2, "LC-ωPBE-D3(BJ)": 105.4, "ωB97M-V in C-PCM": 104.2}, {"member": "HF", "note": "Associative.", "ωB97M-V": 70.2, "PBE0-D3(BJ)": 67.3, "r²SCAN-D4": 56.0, "LC-ωPBE-D3(BJ)": 70.2, "ωB97M-V in C-PCM": 63.6}, {"member": "F⁻", "note": "Associative.", "ωB97M-V": 46.9, "PBE0-D3(BJ)": 44.5, "r²SCAN-D4": 37.7, "LC-ωPBE-D3(BJ)": 57.4, "ωB97M-V in C-PCM": 26.2}, {"member": "HF₂⁻", "note": "Associative.", "ωB97M-V": 72.2, "PBE0-D3(BJ)": 64.3, "r²SCAN-D4": 56.3, "LC-ωPBE-D3(BJ)": 79.7, "ωB97M-V in C-PCM": 54.1}, {"member": "HF with H₃O⁺", "note": "Associative. Its zero leaves out the coming together of HF and H₃O⁺ from a dilute bath, whose free energy is +21 kJ/mol by ωB97M-V at 1 mol/L, from three waters round each.", "ωB97M-V": 69.3, "PBE0-D3(BJ)": 66.4, "r²SCAN-D4": 56.6, "LC-ωPBE-D3(BJ)": 71.5, "ωB97M-V in C-PCM": 72.0}, {"member": "H₃PO₄", "note": "Associative.", "ωB97M-V": 85.2, "PBE0-D3(BJ)": 73.9, "r²SCAN-D4": 70.0, "LC-ωPBE-D3(BJ)": 82.3, "ωB97M-V in C-PCM": 84.3}, {"member": "HCl", "note": "Associative. Its zero leaves out the coming together of Cl⁻ and H₃O⁺ from a dilute bath, whose free energy is +22 kJ/mol by ωB97M-V at 1 mol/L, from three waters round each.", "ωB97M-V": 74.5, "PBE0-D3(BJ)": 73.4, "r²SCAN-D4": 72.2, "LC-ωPBE-D3(BJ)": 74.6, "ωB97M-V in C-PCM": 64.2}, {"member": "H₂O₂, keeping its O–O bond", "note": "Associative.", "ωB97M-V": 105.2, "PBE0-D3(BJ)": 97.5, "r²SCAN-D4": 82.0, "LC-ωPBE-D3(BJ)": 104.8, "ωB97M-V in C-PCM": 97.5}]}, {"quantity": "the path's highest free energy above the separate reactants at 25 °C, in kJ/mol", "methods_and_checks": ["Each cluster is a free molecule, whose name gives the bond that breaks after a dash, or as atoms 1 and 2 of its SMILES, and one step's rate isn't a film's etch rate. The functionals' values are def2-TZVPD single points by PySCF 2.15.1, in SMD water unless another continuum is named, on B3LYP-D4's structures, which a learned potential proposed, and with B3LYP-D4's vibrations. Any CCSD(T) is Psi4 1.11's DLPNO, with MP2's correction to the basis limit and ωB97M-V's solvation. The separate reactants are the cluster alone, and the etchant with its waters, each at 1 mol/L but for water, which is pure. Every method's barrier is along the path whose top is the lowest found by ωB97M-V, though it may start from a minimum beside that path, and every method's highest free energy is on that same path, which needn't be the lowest by the other methods. These calculations missed their check against measurements. ωB97M-V's barriers are 13 kJ/mol (17%) off on average for molecules in water, and order 49 of 53 clearly different pairs rightly, but its differences are about as far off as the measured ones are large. Against films' etch rates it's 27 kJ/mol (30%) off for Si, Ge and their compounds, and 44 (54%) too low for metals' oxides. It orders only 24 of 35 clear pairs of films rightly, and wrongly makes nitride faster than silica in dilute HF, and Ge slower than Si in H₂O₂.", {"for": ["OH⁻", "H₃O⁺ (hydrolysis)"], "about": "Water's own path also runs in such a bath, so a barrier above water's doesn't mean that this etchant slows the step."}, {"for": ["H₃O⁺ (hydrolysis)"], "about": "H₃O⁺ has to stay beside the bond, and one of its own few waters attacks, so its barrier is probably higher than in a bath. "}, {"for": ["HF with H₃O⁺", "HCl"], "about": "The etchant's parts start together, and the cost of bringing them together from a dilute bath is left out."}], "members": [{"member": "water", "ωB97M-V": 90.3, "PBE0-D3(BJ)": 82.2, "r²SCAN-D4": 75.8, "LC-ωPBE-D3(BJ)": 93.7, "ωB97M-V in C-PCM": 93.1}, {"member": "OH⁻", "ωB97M-V": 31.5, "PBE0-D3(BJ)": 33.5, "r²SCAN-D4": 24.4, "LC-ωPBE-D3(BJ)": 39.2, "ωB97M-V in C-PCM": 18.3}, {"member": "H₃O⁺ (hydrolysis)", "PBE0-D3(BJ)": 100.0, "r²SCAN-D4": 88.2, "LC-ωPBE-D3(BJ)": 105.4, "ωB97M-V in C-PCM": 104.2}, {"member": "HF", "ωB97M-V": 70.2, "PBE0-D3(BJ)": 67.3, "r²SCAN-D4": 56.0, "LC-ωPBE-D3(BJ)": 70.2, "ωB97M-V in C-PCM": 63.6}, {"member": "F⁻", "ωB97M-V": 46.9, "PBE0-D3(BJ)": 44.5, "r²SCAN-D4": 37.7, "LC-ωPBE-D3(BJ)": 57.4, "ωB97M-V in C-PCM": 26.2}, {"member": "HF₂⁻", "ωB97M-V": 72.2, "PBE0-D3(BJ)": 64.3, "r²SCAN-D4": 56.3, "LC-ωPBE-D3(BJ)": 79.7, "ωB97M-V in C-PCM": 54.1}, {"member": "HF with H₃O⁺", "ωB97M-V": 69.3, "PBE0-D3(BJ)": 66.4, "r²SCAN-D4": 56.6, "LC-ωPBE-D3(BJ)": 71.5, "ωB97M-V in C-PCM": 71.2}, {"member": "H₃PO₄", "ωB97M-V": 85.2, "PBE0-D3(BJ)": 73.9, "r²SCAN-D4": 70.0, "LC-ωPBE-D3(BJ)": 82.3, "ωB97M-V in C-PCM": 84.3}, {"member": "HCl", "ωB97M-V": 74.5, "PBE0-D3(BJ)": 73.4, "r²SCAN-D4": 72.2, "LC-ωPBE-D3(BJ)": 74.6, "ωB97M-V in C-PCM": 64.2}, {"member": "H₂O₂, keeping its O–O bond", "ωB97M-V": 105.2, "PBE0-D3(BJ)": 97.5, "r²SCAN-D4": 82.0, "LC-ωPBE-D3(BJ)": 104.8, "ωB97M-V in C-PCM": 97.5}]}, {"quantity": "the free energy of the whole reaction with the neutral reagent, between separate molecules with no explicit water at 25 °C, in kJ/mol", "methods_and_checks": ["Each cluster is a free molecule, whose name gives the bond that breaks after a dash, or as atoms 1 and 2 of its SMILES, and one step's rate isn't a film's etch rate. The functionals' values are def2-TZVPD single points by PySCF 2.15.1, in SMD water unless another continuum is named, on B3LYP-D4's structures, which a learned potential proposed, and with B3LYP-D4's vibrations. Any CCSD(T) is Psi4 1.11's DLPNO, with MP2's correction to the basis limit and ωB97M-V's solvation. The separate reactants are the cluster alone, and the etchant with its waters, each at 1 mol/L but for water, which is pure.", "Against eight measured equilibria, ωB97M-V's net reactions are 28 kJ/mol (109%) too favourable for the four in which HF replaces a borate's OH, and 6 (47%) off on average for the rest.", {"for": ["HF"], "about": "Against the NBS tables (Wagman et al., J. Phys. Chem. Ref. Data 11, Suppl. 2, 1982), ωB97M-V in SMD hydrates a lone HF 14 kJ/mol (43%) too weakly, and a water 4 kJ/mol (16%) too strongly, which by itself makes the side with HF too high."}], "members": [{"member": "water", "ωB97M-V": 1.9, "PBE0-D3(BJ)": 8.8, "r²SCAN-D4": 2.4, "LC-ωPBE-D3(BJ)": 4.1, "CCSD(T)": 3.5, "ωB97M-V in C-PCM": -1.7}, {"member": "HF", "ωB97M-V": -20.0, "PBE0-D3(BJ)": -11.8, "r²SCAN-D4": -21.0, "LC-ωPBE-D3(BJ)": -17.7, "CCSD(T)": -15.1, "ωB97M-V in C-PCM": -20.7}, {"member": "H₃PO₄", "ωB97M-V": 8.1, "PBE0-D3(BJ)": 14.5, "r²SCAN-D4": 9.9, "LC-ωPBE-D3(BJ)": 9.2, "CCSD(T)": 9.7, "ωB97M-V in C-PCM": 5.9}, {"member": "HCl", "ωB97M-V": -24.4, "PBE0-D3(BJ)": -22.6, "r²SCAN-D4": -24.9, "LC-ωPBE-D3(BJ)": -20.9, "CCSD(T)": -21.6, "ωB97M-V in C-PCM": -23.6}, {"member": "H₂O₂, keeping its O–O bond", "ωB97M-V": 23.3, "PBE0-D3(BJ)": 31.0, "r²SCAN-D4": 21.0, "LC-ωPBE-D3(BJ)": 27.5, "CCSD(T)": 23.1, "ωB97M-V in C-PCM": 18.7}], "agreement": {"margin": 4.0, "all methods": {"on_each_member's_sign": {"agree": 4, "disagree": 0, "too_close_to_tell": 1}, "on_each_pair's_order": {"agree": 9, "disagree": 0, "too_close_to_tell": 1}}, "PBE0-D3(BJ) against ωB97M-V": {"on_each_member's_sign": {"agree": 4, "disagree": 0, "too_close_to_tell": 1}, "on_each_pair's_order": {"agree": 10, "disagree": 0}, "mean_difference": 6.2, "mean_absolute_difference_as_percent_of_the_mean_size": 39.9, "mean_absolute_difference_in_changes_between_members_as_percent_of_their_mean_size": 11.4}, "r²SCAN-D4 against ωB97M-V": {"on_each_member's_sign": {"agree": 4, "disagree": 0, "too_close_to_tell": 1}, "on_each_pair's_order": {"agree": 9, "disagree": 0, "too_close_to_tell": 1}, "mean_difference": -0.3, "mean_absolute_difference_as_percent_of_the_mean_size": 7.9, "mean_absolute_difference_in_changes_between_members_as_percent_of_their_mean_size": 7.9}, "LC-ωPBE-D3(BJ) against ωB97M-V": {"on_each_member's_sign": {"agree": 4, "disagree": 0, "too_close_to_tell": 1}, "on_each_pair's_order": {"agree": 9, "disagree": 0, "too_close_to_tell": 1}, "mean_difference": 2.66, "mean_absolute_difference_as_percent_of_the_mean_size": 17.1, "mean_absolute_difference_in_changes_between_members_as_percent_of_their_mean_size": 6.1}, "CCSD(T) against ωB97M-V": {"on_each_member's_sign": {"agree": 4, "disagree": 0, "too_close_to_tell": 1}, "on_each_pair's_order": {"agree": 10, "disagree": 0}, "mean_difference": 2.14, "mean_absolute_difference_as_percent_of_the_mean_size": 14.3, "mean_absolute_difference_in_changes_between_members_as_percent_of_their_mean_size": 9.2}, "ωB97M-V in C-PCM against ωB97M-V": {"on_each_member's_sign": {"agree": 4, "disagree": 0, "too_close_to_tell": 1}, "on_each_pair's_order": {"agree": 9, "disagree": 0, "too_close_to_tell": 1}, "mean_difference": -2.06, "mean_absolute_difference_as_percent_of_the_mean_size": 15.3, "mean_absolute_difference_in_changes_between_members_as_percent_of_their_mean_size": 11.1}}}]}